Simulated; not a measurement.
{"formula": "AuRu(SO4)2", "space_group": "P-1", "property": "refractive index and optical absorption", "method": {"name": "r²SCAN by independent particles, moved to HSE06's gap, without excitons, local fields, phonons or spin–orbit coupling", "program": "dft", "known_error": "We have no test on magnets, and in our tests on 54 other crystals with direct gaps over 1.2 eV, it missed the refractive index measured below the gap by 3% on average."}, "notes": ["Spin–orbit coupling, which is left out, may change the gap and this spectrum.", "The onsets share the error of HSE06's gap. In our one test on a magnet of a 4d or 5d metal HSE06's gap was about 2 eV wider than the measured one, and in 44 magnetic insulators of 3d metals it missed by 0.7 eV on average.", "The remaining notes are on the crystal's structure and ground state.", "The magnetic orders were compared without spin–orbit coupling, which is strong on Ru, and can change which is lowest.", "r²SCAN can choose the wrong magnetic order, or give one to a crystal that really has none."], "caution": "Some of these results are doubtful; see the notes after them.", "values": {"refractive_index_at_long_wavelengths": 1.87, "electronic_permittivity": 3.5, "refractive_index_at_589_nm": 1.94, "refractive_index_at_589_nm_by_polarisation": {"at 38° from b": 1.83, "at 30° from c": 1.93, "at 51° from a": 2.05}, "birefringence_at_long_wavelengths": 0.158, "birefringence_at_589_nm": 0.221, "abbe_number": null, "onset_of_direct_absorption_at_1_per_μm_eV": 2.72, "onset_above_band_gap_eV": 0.36, "onset_of_direct_absorption_at_10_per_μm_eV": 3.19, "direct_absorption_at_589_nm_per_μm": 0, "efficiency_of_an_ideal_solar_cell_0.5_μm_thick_by_direct_absorption_percent": 6.9}, "structure": {"cell": {"a": 4.834, "b": 4.847, "c": 7.838, "alpha": 89.29, "beta": 83.95, "gamma": 65.1}, "sites": [["Au", "1a", 0, 0, 0], ["Ru", "1g", 0, 0.5, 0.5], ["S", "2i", 0.4021, 0.8512, 0.3053], ["O", "2i", 0.2562, 0.748, 0.4498], ["O", "2i", 0.2586, 0.2806, 0.6883], ["O", "2i", 0.287, 0.1898, 0.3173], ["O", "2i", 0.3605, 0.7591, 0.1345]], "relaxed_in": "r²SCAN", "starting_structure": "a calculated one from the Alexandria database"}, "ground_state": {"method": "r²SCAN", "program": "dft", "energy_above_hull_meV_per_atom": 33, "magnetic_order": "antiferromagnetic"}, "notes_on_the_results": {"notes": ["Every transition is moved up by 1.63 eV, which makes the least direct gap 2.39 eV, as in HSE06. The band gap in HSE06 is 2.37 eV, and without phonons nothing is absorbed between the two.", "The transition across r²SCAN's least direct gap is forbidden or nearly so: its Kane energy 2|p|²/m is under 0.01 eV. No transition at that point up to 3.0 eV higher has a mean Kane energy of 1 eV.", "Direct absorption that is under 1 per μm, but can still matter in a thick piece, begins at the least direct gap of 2.39 eV.", "The polarisations' onsets lie close together: their spread, from where one reaches 1 per μm to where all do, is 0.07 eV.", "Up to 9 eV, the mean ε₂, smoothed by 0.1 eV, has peaks of 1.6 at 3.3 eV, 1.7 at 5.3 eV and 2.0 at 7.2 eV.", "The mean index rises by 0.0744 from 656 to 486 nm, for an Abbe number of 12.6, which doesn't count, since the crystal absorbs at or near those wavelengths.", "Sunlight (AM1.5G) offers 8.0 mA/cm² above the band gap of 2.37 eV, of which a film 500 nm thick on a mirror, with no reflection at its front, absorbs 3.6. With only the radiative loss of a perfect absorber with that gap, a film's efficiency would be 6.9%. That is as uncertain as the absorption near the edge.", "The shift exceeds the gap that it corrects, so the strength of the absorption near the edge is uncertain. Where that absorption is strong, the index is uncertain too, even at long wavelengths. In a magnet one shift for all transitions is crude, and those within an ion's own shell, which colour many such crystals, are missing. If p, d or f levels of Au form a band edge, spin–orbit coupling mixes them, which can brighten a weak or forbidden transition, though not one that parity forbids.", "The remaining notes are on the crystal's structure and ground state.", "The crystal's relaxation began in space group C2/m with 12 atoms in the primitive cell, and didn't keep that symmetry.", "Without a U, the gap in r²SCAN of a compound with moments on an open d shell can be several times too narrow."]}, "run_times": {"this_property": ["HSE06 single point with band energies (24 atoms, 30 k-points, bands at 6 k-points, spin-polarised): 93 s on 16 vCPUs (AMD EPYC).", "r²SCAN single point with independent-particle optics (24 atoms, 120 k-points, 177 bands, k·p interpolation between the k-points, spin-polarised): 90 s on 16 vCPUs (AMD EPYC).", "r²SCAN single point with independent-particle optics (24 atoms, 120 k-points, 1 k-point for the optics, 41 empty bands, spin-polarised): 52 s on 16 vCPUs (AMD EPYC).", "Together these used 63 vCPU-minutes."]}}